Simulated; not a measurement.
{"formula": "BaZnF4", "space_group": "Cmc2_1", "property": "refractive index and optical absorption", "method": {"name": "r²SCAN by independent particles, moved to HSE06's gap, without excitons, local fields, phonons or spin–orbit coupling", "program": "dft", "known_error": "In our tests on 54 crystals with direct gaps over 1.2 eV, it missed the refractive index measured below the gap by 3% on average, while Abbe numbers were about a quarter too high, and absorption near the edge was often only half the measured."}, "notes": ["The onsets rest on HSE06's gap, which is too narrow in such halides, and leave out excitons, which lower a real edge and so take back part of that error. In our tests on five, that gap lay from 1.5 eV under the measured edge of absorption to 0.3 above it.", "The remaining notes are on the crystal's structure and ground state.", "The gap of a halide in r²SCAN is typically 25 to 35% too narrow, by our tests."], "structure": {"cell": {"a": 4.212, "b": 14.5, "c": 5.822}, "sites": [["Ba", "4a", 0, 0.1464, 0], ["Zn", "4a", 0, 0.4121, 0.0375], ["F", "4a", 0, 0.0779, 0.5483], ["F", "4a", 0, 0.3012, 0.2396], ["F", "4a", 0, 0.3311, 0.7672], ["F", "4a", 0, 0.4718, 0.3612]], "relaxed_in": "r²SCAN", "starting_structure": "a measured one from the Crystallography Open Database"}, "values": {"refractive_index_at_long_wavelengths": 1.52, "electronic_permittivity": 2.31, "refractive_index_at_589_nm": 1.53, "refractive_index_at_589_nm_by_polarisation": {"along a": 1.54, "along b": 1.52, "along c": 1.53}, "birefringence_at_long_wavelengths": 0.017, "birefringence_at_589_nm": 0.017, "abbe_number": 93, "onset_of_direct_absorption_at_1_per_μm_eV": 8.36, "onset_above_band_gap_eV": 1.22, "onset_of_direct_absorption_at_10_per_μm_eV": 8.81, "direct_absorption_at_589_nm_per_μm": 0, "efficiency_of_an_ideal_solar_cell_0.5_μm_thick_by_direct_absorption_percent": 0.0}, "measured": ["Measured: refractive index 1.524 (at 530 nm, greatest principal value).", "Measured: refractive index 1.5214 (at 589 nm, greatest principal value).", "Measured: refractive index 1.517 (at 530 nm, along c).", "Measured: refractive index 1.499 (at 1060 nm, least principal value).", "Measured: refractive index 1.498 (single crystal, least principal value, along b axis (A21am setting))."], "ground_state": {"method": "r²SCAN", "program": "dft", "energy_above_hull_meV_per_atom": 2, "magnetic_order": "none"}, "notes_on_the_results": {"notes": ["Every transition is moved up by 1.71 eV, which makes the least direct gap 7.14 eV, as in HSE06. That is also its band gap.", "The transition across r²SCAN's least direct gap, at Γ, is weak: its Kane energy 2|p|²/m is 0.04 eV, as a mean over polarisations (0.00 along a, 0.00 along b and 0.12 along c). The first transition at that point whose mean Kane energy is 1 eV or more lies 1.22 eV higher.", "Direct absorption that is under 1 per μm, but can still matter in a thick piece, begins at the least direct gap of 7.14 eV.", "Some polarisation reaches 1 per μm at 8.24 eV, and at 8.42 eV all of them do, a spread of 0.19 eV. By axis, it is first reached at 8.36 eV along a, 8.42 eV along b and 8.24 eV along c.", "Up to 14 eV, the mean ε₂, smoothed, has peaks of 2.2 at 12.0 eV and 2.2 at 12.7 eV."]}, "run_times": {"this_property": ["HSE06 single point with band energies (12 atoms, 36 k-points, bands at 3 k-points): 55 s on 16 vCPUs (AMD EPYC).", "r²SCAN single point with independent-particle optics, 2 runs (12 atoms, 120 k-points): 13 s (1 k-point for the optics, 34 empty bands) and 3.5 min (48 empty bands) on 4 vCPUs (AMD EPYC).", "Together these used 29 vCPU-minutes."]}}